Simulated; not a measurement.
{"formula": "SrPt2GeSb", "space_group": "P2_1/m", "property": "orbital make-up of the electronic states", "method": {"name": "r²SCAN, with Löwdin's projections of the states", "program": "our DFT code", "known_error": "In our tests on 61 crystals, our DFT code and VASP agreed within 0.05 eV on a centre and 1 point on a share nine times in ten, but another choice of orbitals often changes a share by 10 to 60% of itself, and typically moves a centre by 0.1 eV, or by 0.3 for an early metal's d and 0.7 for a metal's p."}, "notes": ["Our DFT code projects the states on free atoms' orbitals, made orthogonal by Löwdin's method, and our own script averages over energy, so counts and shares are approximate.", "A shell's centre is the mean energy of the middle 80% of its filled states, over all its element's atoms, and its marks are the means around their 10% and 90% points. Its count includes its share of the bonds, so a formally empty shell has one too.", "Energies are from the Fermi level, and states are counted down to −12 eV, or −17 for Ge 4s, Ge 4p, Sb 5s and Sb 5p. A shell may have gaps between its marks, so its centre is a mean and needn't be a level. Weight in a distant band can pull a mark far out, and the centre too.", "Densities of states are of both spins, and are converged to about 5%, except beside narrow peaks and in dips. Those at the Fermi level are averaged over about 0.1 eV, so beside a steep edge they take in its tail.", "The rest of the states lies in shells that aren't named, such as most elements' outer s, or in no orbital, as between the atoms. Most metals' empty p shells aren't projected on, so their neighbours' counts and shares take in part of that weight.", "The empty d shell of Sr is projected on for the shares, and not for the counts.", "The d shell of Sr is wide enough to take in part of the neighbours' states, so its weight at the Fermi level can be too high.", "These states are calculated without spin–orbit coupling, which would split Pt 5d and Sb 5p."], "values": {"filled_shells": {"Pt 5d": {"electrons_per_atom": 9.1, "centre_eV": -3.67, "lower_mark_eV": -5.4, "upper_mark_eV": -1.7}, "Ge 4s": {"electrons_per_atom": 1.5, "centre_eV": -8.89, "lower_mark_eV": -10.9, "upper_mark_eV": -2.7}, "Ge 4p": {"electrons_per_atom": 3.0, "centre_eV": -3.4, "lower_mark_eV": -6.7, "upper_mark_eV": -0.6}, "Sb 5s": {"electrons_per_atom": 1.7, "centre_eV": -10.12, "lower_mark_eV": -11.3, "upper_mark_eV": -3.4}, "Sb 5p": {"electrons_per_atom": 3.6, "centre_eV": -3.93, "lower_mark_eV": -6.2, "upper_mark_eV": -0.6}}, "states_at_the_fermi_level_per_eV_per_atom": 0.4, "mean_states_per_eV_per_atom_in_ranges_from_the_fermi_level": {"−1.5 to 0 eV": 0.53, "−0.3 to 0 eV": 0.39, "0 to 0.3 eV": 0.42, "0 to 1.5 eV": 0.34}, "shares_at_the_fermi_level_percent": {"Pt 5d": 29, "Sb 5p": 23, "Sr 4d": 18, "Ge 4p": 18, "Ge 4s": 2, "Sb 5s": 2, "the rest": 8}, "states_at_the_fermi_level_per_eV_per_atom_of_its_element": {"Sr 4d": 0.36, "Pt 5d": 0.29, "Ge 4s": 0.047, "Ge 4p": 0.35, "Sb 5s": 0.032, "Sb 5p": 0.47}}, "structure": {"cell": {"a": 4.587, "b": 4.54, "c": 10.332, "beta": 91.96}, "sites": [["Sr", "2e", 0.2386, 0.25, 0.2608], ["Pt", "2e", 0.2593, 0.25, 0.6075], ["Pt", "2e", 0.8027, 0.25, 0.0035], ["Ge", "2e", 0.7522, 0.25, 0.4998], ["Sb", "2e", 0.2895, 0.25, 0.8672]], "relaxed_in": "r²SCAN", "starting_structure": "a calculated one from the Open Quantum Materials Database"}, "ground_state": {"method": "r²SCAN", "program": "our DFT code", "energy_above_hull_meV_per_atom": 0, "magnetic_order": "none"}, "notes_on_the_results": {"notes": ["Within 1.5 eV of the Fermi level the density of states, per eV and atom and averaged over about 0.1 eV, is highest (0.65) at −1.00 eV. Within 1.5 eV of the Fermi level it is lowest (0.22) at +1.40 eV."]}, "run_times": {"this_property": ["Our DFT code, r²SCAN single point with density of states, 2 runs (10 atoms, 256 k-points, 1,470-point k-mesh for the density of states): 48 s each on 16 vCPUs (AMD EPYC).", "Of these, the runs added for the analysis of the shells (methods run: r²SCAN) used 13 vCPU-minutes.", "Of these, the runs added for the analysis of the Fermi level (methods run: r²SCAN) used 13 vCPU-minutes.", "A calculation may also rest on runs that weren't added for it."]}}